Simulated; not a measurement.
{"formula": "CdGa4Sb4Se", "space_group": "R3m", "property": "point defect", "of": {"defect": "F on Se's site"}, "method": {"name": "HSE06 supercell at one k-point, with the atoms held where r²SCAN+rVV10 left them after a search in PBEsol, and corrected for its size", "program": "VASP 6.6.1, with our DFT code for the band gap and the permittivities, and pydefect 0.10.1 for the correction"}, "notes": ["Charges from +1 to −1 were calculated, in a supercell of 70 atoms whose images lie 11.4 Å apart. There, at one mean-value k-point, away from Γ, VASP relaxed 13 defect structures with PBEsol, and then, with r²SCAN+rVV10, the best at each charge that the defect held. A relaxation stops, often at its first step in the second functional, once it is predicted to gain under 4 meV more in the first or 8 meV in the second, and that gain is counted. One that runs out of steps may have up to 50 meV left. The size correction (after Kumagai and Oba) uses a static permittivity of 13.3, from our DFT code's perturbation theory with r²SCAN. That functional gives this crystal a direct gap of only 0.47 eV, so the permittivity is a rough one, from a coarse k-mesh that avoids the points of high symmetry.", "Only the nearest neighbours are listed, so longer bonds may be left out.", "The remaining notes are on the crystal's structure and ground state.", "The ground state's two gaps alone don't show whether spin–orbit coupling has inverted the bands.", "With spin–orbit coupling a gap in r²SCAN+rVV10 is usually too narrow, unless the bands are inverted, so it needn't be nearer the real one than the gap without."], "caution": "The crystal's structure or ground state is in some doubt; see the notes after the results.", "values": {"host_band_gap_eV": 0.8, "stable_charges": [1, -1], "transition_levels": [{"charges": "+1/-1", "above_valence_band_eV": 0.65, "below_conduction_band_eV": 0.15}]}, "structure": {"cell": {"a": 4.312, "c": 53.007}, "sites": [["Cd", "3a", 0, 0, 0], ["Ga", "3a", 0, 0, 0.1981], ["Ga", "3a", 0, 0, 0.3986], ["Ga", "3a", 0, 0, 0.5979], ["Ga", "3a", 0, 0, 0.7982], ["Sb", "3a", 0, 0, 0.1481], ["Sb", "3a", 0, 0, 0.5479], ["Sb", "3a", 0, 0, 0.7481], ["Sb", "3a", 0, 0, 0.9478], ["Se", "3a", 0, 0, 0.3526]], "relaxed_in": "r²SCAN+rVV10", "starting_structure": "a calculated one, made by putting other elements into a structure from the Materials Project or the Crystallography Open Database and relaxing it with the learned potential PET-OMat"}, "ground_state": {"method": "r²SCAN+rVV10", "program": "our DFT code", "energy_above_hull_meV_per_atom": 7, "magnetic_order": "none"}, "notes_on_the_results": {"notes": ["VASP then ran HSE06 on three of the defect's structures and on the perfect cell, with the atoms held. Those are the states that were stable in r²SCAN or might become so, and the hybrid hasn't tested any other charge. The valence-band top is the perfect cell's highest level, moved by r²SCAN's step from its k-point to the true top, and the gap of 0.8 eV is HSE06's by our DFT code. These values leave out spin–orbit coupling, which narrows the ground state's gap by 0.21 eV.", "As the Fermi level rises through the gap, the defect's charge goes from +1 to −1. (+1/−1) lies 0.65 eV above the valence-band top and 0.15 eV below the conduction-band bottom. It takes more than one electron at once (negative U), and there the charge 0 lies 0.14 eV higher by a hydrogen-like estimate.", "Counting from the valence-band top, the study from r²SCAN+rVV10's energies, in the same gap, has (+1/−1) at 0.37 eV.", "At a charge of +1, it has 1 Ga at 1.93 Å and 2 Cd at 2.66 to 2.73 Å, where Se had 1 Ga at 2.44 Å and 3 Cd at 2.69 Å (of which 1 Cd is now 3.63 Å away), and lies 0.5 Å off the site. At a charge of −1, it has 2 Cd at 2.29 Å and 1 Ga at 2.31 Å, where Se had 1 Ga at 2.44 Å and 3 Cd at 2.69 Å (of which 1 Cd is now 3.22 Å away), and lies 1.1 Å off the site, and one Ga atom has moved 0.9 Å towards the defect's site.", "The remaining notes are on the crystal's structure and ground state.", "In r²SCAN+rVV10, a gap as narrow as this crystal's is often half the real one, or less."], "on_the_method": {"known_error": "Twenty donors' levels were 0.13 eV from measured ones on average, but the eight deeper than 0.1 eV were 0.3 off and the worst 1.2."}}, "run_times": {"this_property": ["Our DFT code, r²SCAN single point, 2 runs (10 atoms): 5 s (49 k-points) and 10 s (169 k-points) on 4 vCPUs (AMD EPYC 9R45).", "Our DFT code, r²SCAN single point with band energies, 2 runs (10 atoms, 100 k-points): 11 s (bands at 20 k-points) and 19 s (bands at 55 k-points) on 4 vCPUs.", "Our DFT code, HSE06 single point with band energies (10 atoms, 64 k-points, bands at 3 k-points): 2.7 min on 16 vCPUs (AMD EPYC).", "Our DFT code, r²SCAN single point with band energies (10 atoms, 100 k-points, bands at 4 k-points): 11 s on 4 vCPUs (AMD EPYC).", "Our DFT code, r²SCAN DFPT permittivity and Born charges with their ground state (10 atoms, 25 k-points): 5.5 min on 4 vCPUs (AMD EPYC).", "Our DFT code, r²SCAN DFPT Γ-point phonons with their ground state (10 atoms, 25 k-points): 6.0 min on 16 vCPUs (AMD EPYC).", "pydefect, finite-size charge corrections, 13 runs: 2 to 4 s each on 4 vCPUs, summing to 36 s.", "Its runs, timed or not, include those on the perfect crystal, and the semilocal search for the defect's structures."]}}